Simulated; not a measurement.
{"formula": "In2Te3", "space_group": "Imm2", "property": "an insulator's quasiparticle gap, as photoemission measures it", "method": {"name": "G₀W₀, starting from the crystal as relaxed in r²SCAN+rVV10", "program": "dft", "settings": {"start": "PBE"}, "as_run": ["G₀W₀ from PBE, by the DFT code, on the structure that r²SCAN+rVV10 relaxed in the DFT code, with the screening's full dependence on frequency and without spin–orbit coupling or phonons."], "by_quantity": ["band gap, least direct gap: G₀W₀ from PBE"], "in_general": "One step of many-body perturbation theory corrects a starting functional's band edges for screened exchange and correlation. Excitons, phonons and spin–orbit coupling, which usually lower absorption edges, are left out. Started from r²SCAN it averaged 0.1 eV above 24 simple solids' measured gaps, and started from HSE06 0.3, scattering by 0.2. From r²SCAN, shallow filled d levels left gaps too narrow, by 1.4 eV in CuCl and 0.5 in ZnO, probably partly because our basis is incomplete. The DFT code calculates the quasiparticle levels. Our own scripts extrapolate them in plane waves and k-points, interpolate the corrections onto the crystal's denser bands, and for heavy atoms may estimate spin–orbit coupling from its effect in r²SCAN.", "caveats": ["One step of GW depends on its start. From PBE it usually leaves gaps too narrow, most with shallow filled d levels, or where it more than doubles PBE's gap.", "The real crystal is zinc blende with a third of its In sites empty, at random or in a large superstructure. This is a small ordered model of it, in Imm2."]}, "notes": ["G₀W₀ from PBE, by the DFT code, on the structure that r²SCAN+rVV10 relaxed in the DFT code, with the screening's full dependence on frequency and without spin–orbit coupling or phonons."], "caution": "Some of these results are doubtful; see the notes after them.", "values": {"band_gap_by_G₀W₀_from_PBE_in_eV": 0.91, "least_direct_gap_by_G₀W₀_from_PBE_in_eV": 0.94, "excess_of_the_least_direct_gap_over_the_band_gap_by_G₀W₀_from_PBE_in_eV": 0.04}, "structure": {"cell": {"a": 4.377, "b": 13.18, "c": 6.246}, "sites": [["In", "4d", 0, 0.16, 0], ["Te", "2a", 0, 0, 0.2784], ["Te", "4d", 0, 0.3502, 0.2086]], "relaxed_in": "r²SCAN+rVV10", "starting_structure": "a calculated one from the Materials Project"}, "notes_on_the_results": {"notes": ["Band gap by G₀W₀: 0.91 eV, indirect, from the zone-boundary point k = (0, 1, 0) to Γ. The least direct gap is 0.94 eV, at Γ. Other k-points, in another valley or along a flat band, lie so near an edge in energy that whether the gap is direct is too close to tell. Taken at face value, the valence band is 0.04 eV lower at Γ than at the zone-boundary point k = (0, 1, 0). Here k is in the reciprocal axes of the conventional cell.", "In PBE, G₀W₀'s two edge states lie 0.21 eV apart. With bare exact exchange in place of PBE's exchange and correlation they would lie 5.5 eV apart, so screening takes back 4.6 eV. The quasiparticles' weights Z are 0.70 at the top and 0.74 at the bottom.", "Convergence: 144 k-points, with the screening and the empty bands cut off at 100 eV, give an unconverged 0.84 eV. Extrapolating the mesh, from 72 and 144 points, changes that by +0.07 eV. Extrapolating the basis, by runs with harder PAW files and cutoffs of up to 260 eV on a coarser mesh, and by a remainder that is fitted to higher cutoffs in small cells, changes it by 0.00 eV. The numerical error is about ±0.08 eV, mostly from the k-mesh.", "So narrow a gap in PBE screens too strongly, and one step of GW from it is unreliable. Spin–orbit coupling narrows r²SCAN's gap by 0.03 eV."], "on_the_method": {"caveats": ["So narrow a gap in PBE screens too strongly, and one step of GW from it is unreliable.", "The numerical error is about ±0.08 eV, mostly from the k-mesh."], "uncertainty_of_the_calculation": {"band gap": "0.08 eV"}}}, "run_times": {"this_calculation": ["G₀W₀@PBE quasiparticle energies with their ground state, 4 runs (5 atoms): from 60 s (16 k-points, 446 bands, 100 eV screening cutoff) to 7.0 min (16 k-points, 912 bands, 165 eV screening cutoff) on 4 vCPUs (AMD EPYC), summing to 13 min.", "G₀W₀@PBE quasiparticle energies with their ground state, 2 runs (5 atoms): 6.6 min (72 k-points, 446 bands, 100 eV screening cutoff) and 15 min (16 k-points, 1,760 bands, 260 eV screening cutoff) on 16 vCPUs (AMD EPYC).", "G₀W₀@PBE quasiparticle energies with their ground state (5 atoms, 144 k-points, 446 bands, 100 eV screening cutoff): 38 min on 60 vCPUs (AMD EPYC).", "PBE ground state for G₀W₀, unfinished (5 atoms, 4 k-points): 5 s on 4 vCPUs (AMD EPYC).", "r²SCAN+rVV10 single point with band energies (5 atoms, 135 k-points, bands at 32 k-points): 25 s on 4 vCPUs (Intel Xeon).", "r²SCAN single point, 2 runs (5 atoms): 7 s (192 k-points) and 11 s (48 k-points) on 4 vCPUs.", "r²SCAN single point with band energies, 3 runs (5 atoms, 135 k-points): from 7 s (bands at 2 k-points) to 29 s (bands at 110 k-points) on 4 vCPUs, summing to 46 s.", "r²SCAN+SOC single point with band energies (5 atoms, 72 k-points, with a search for the band edges over many further k-points): 2.0 min on 16 vCPUs (Intel Xeon).", "Together these used 45 vCPU-hours."]}}